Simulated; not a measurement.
{"formula": "RbNaZnS2", "space_group": "C2/c", "property": "refractive index and optical absorption", "method": {"name": "r²SCAN+rVV10 by independent particles, moved to HSE06's gap, without excitons, local fields, phonons or spin–orbit coupling", "program": "dft", "known_error": "In our tests on 54 crystals with direct gaps over 1.2 eV, it missed the refractive index measured below the gap by 3% on average, while Abbe numbers were about a quarter too high, and absorption near the edge was often only half the measured."}, "notes": ["The onsets share the error of HSE06's gap. In our tests on 150 semiconductors to which it gave 1 to 4 eV, HSE06 missed the measured gap by 0.3 eV on average, and was up to about 1 eV too narrow in ionic ones.", "The remaining notes are on the crystal's structure and ground state.", "The gap in r²SCAN+rVV10 is typically 20 to 30% too narrow, by our tests."], "values": {"refractive_index_at_long_wavelengths": 1.97, "electronic_permittivity": 3.89, "refractive_index_at_589_nm": 2.04, "refractive_index_at_589_nm_by_polarisation": {"perpendicular to the bc plane": 2.01, "along b": 2.01, "along c": 2.1}, "birefringence_at_long_wavelengths": 0.081, "birefringence_at_589_nm": 0.087, "abbe_number": 19, "onset_of_direct_absorption_at_1_per_μm_eV": 3.57, "onset_above_band_gap_eV": 0.06, "onset_of_direct_absorption_at_10_per_μm_eV": 4.65, "direct_absorption_at_589_nm_per_μm": 0, "efficiency_of_an_ideal_solar_cell_0.5_μm_thick_by_direct_absorption_percent": 1.0}, "structure": {"cell": {"a": 8.029, "b": 11.631, "c": 6.39, "beta": 123.35}, "sites": [["Rb", "4e", 0, 0.1218, 0.25], ["Na", "4e", 0, 0.7609, 0.25], ["Zn", "4e", 0, 0.4963, 0.25], ["S", "8f", 0.1837, 0.3929, 0.1288]], "relaxed_in": "r²SCAN+rVV10", "starting_structure": "a calculated one, made by putting other elements into a structure from the Materials Project or the Crystallography Open Database and relaxing it with the learned potential PET-OMat"}, "ground_state": {"method": "r²SCAN+rVV10", "program": "dft", "energy_above_hull_meV_per_atom": 17, "magnetic_order": "none"}, "notes_on_the_results": {"notes": ["Every transition is moved up by 0.59 eV, which makes the least direct gap 3.52 eV, as in HSE06. That is also its band gap.", "The transition across r²SCAN+rVV10's least direct gap, at Γ, is allowed: its Kane energy 2|p|²/m is 2.13 eV, as a mean over polarisations. Another strong transition lies only 0.04 eV higher, and isn't counted.", "Some polarisation reaches 1 per μm at 3.53 eV, and at 3.91 eV all of them do, a spread of 0.37 eV. The first polarisation lies nearly perpendicular to the bc plane and the last at 11° from c, 89° apart.", "Up to 11 eV, the mean ε₂, smoothed by 0.1 eV, has a peak of 7.0 at 6.5 eV."]}, "run_times": {"this_property": ["HSE06 single point with band energies (10 atoms, 40 k-points, bands at 4 k-points): 10 s on 16 vCPUs (AMD EPYC).", "r²SCAN+rVV10 single point with independent-particle optics (10 atoms, 80 k-points, 88 bands, k·p interpolation between the k-points): 47 s on 4 vCPUs (AMD EPYC).", "r²SCAN+rVV10 single point with independent-particle optics (10 atoms, 80 k-points, 1 k-point for the optics, 21 empty bands): 26 s on 4 vCPUs (AMD EPYC).", "Together these used 7.5 vCPU-minutes."]}}